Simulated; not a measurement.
{"formula": "LiUNbO6", "space_group": "P2_1/c", "property": "band gap", "method": {"name": "HSE06, without phonons or spin–orbit coupling, but for the values that name the coupling", "program": "dft"}, "notes": ["The change that spin–orbit coupling makes to the gap is from HSE06 made self-consistent with it.", "HSE06's band edges weren't searched for again with the coupling, so its gap with that may really be narrower.", "Coordinates of k are in the reciprocal axes of the conventional cell."], "caution": "The crystal's structure or ground state is in some doubt; see the notes after the results.", "values": {"band_gap_eV": 3.74, "gap_type": "indirect", "valence_top_at": "zone-boundary point k = (0, 0.5, 0)", "conduction_bottom_at": "Γ", "least_direct_gap_eV": 3.87, "least_direct_gap_at": "zone-boundary point k = (0.5, 0, 0)", "band_gap_with_spin_orbit_eV": 3.52, "gap_type_with_spin_orbit": "direct, or nearly so", "least_direct_gap_with_spin_orbit_eV": 3.52}, "structure": {"cell": {"a": 10.244, "b": 6.439, "c": 7.551, "beta": 100.81}, "sites": [["Li", "4e", 0.0014, 0.0001, 0.3184], ["U", "4e", 0.307, 0.1987, 0.5786], ["Nb", "4e", 0.2748, 0.7493, 0.8192], ["O", "4e", 0.0975, 0.7483, 0.275], ["O", "4e", 0.1251, 0.161, 0.5332], ["O", "4e", 0.296, 0.0527, 0.2855], ["O", "4e", 0.3035, 0.0477, 0.868], ["O", "4e", 0.3107, 0.6745, 0.0788], ["O", "4e", 0.4875, 0.2176, 0.6249]], "relaxed_in": "r²SCAN", "starting_structure": "a calculated one from the Materials Project"}, "ground_state": {"method": "r²SCAN", "program": "dft", "energy_above_hull_meV_per_atom": 0, "band_gap_eV": 2.26, "band_gap_with_spin_orbit_eV": 1.96, "magnetic_order": "none"}, "notes_on_the_results": {"notes": ["A uranyl group also absorbs light from about 2.5 eV (Skrodzki et al., 2018, Sci. Rep. 8, 11629), by an excitation within the group, which a band gap leaves out.", "The remaining notes are on the crystal's structure and ground state.", "The ground state's band edges weren't searched for again with spin–orbit coupling, so its gap with that may be too wide."]}, "run_times": {"this_property": ["HSE06 single point with band energies, 2 runs (36 atoms): 55 s (8 k-points, bands at 1 k-point) and 6.0 min (18 k-points, bands at 7 k-points) on 16 vCPUs (AMD EPYC).", "HSE06+SOC single point with band energies (36 atoms, 8 k-points, bands at 1 k-point): 7.2 min on 32 vCPUs (AMD EPYC).", "Together these used 5.7 vCPU-hours."]}}